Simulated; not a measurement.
{"formula": "Co5PtAl6", "space_group": "Cmmm", "property": "plasma frequency and Fermi velocity", "method": {"name": "r²SCAN", "program": "The DFT code and BoltzTraP2 26.3.1", "known_error": "In our tests on 28 metals, its plasma frequencies missed the measured ones by 13% in the median and were mostly too high, most of all in the magnets Fe and FeSn, at 1.7 and 2.6 times the measured."}, "notes": ["BoltzTraP2 interpolated the bands from 240 irreducible k-points. The sums over the Fermi surface are at 300 K, without spin–orbit coupling. The plasma frequency is Drude's, unscreened. All electrons are taken to have one mean free path λ, which isn't calculated. Correlations that make electrons heavier are left out.", "These are the figures of the magnetic order that is given, and can change much with that order.", "The remaining notes are on the crystal's structure and ground state.", "r²SCAN puts the magnetic metals Cr, Fe and Co too low in energy beside many of their compounds, so one that has been made can seem unstable, most of all where that element is among its competing phases.", "r²SCAN can give a metal moments that are too large, or that the real one lacks, and can choose the wrong order."], "structure": {"cell": {"a": 4.1, "b": 12.299, "c": 5.703}, "sites": [["Co", "2a", 0, 0, 0], ["Co", "4i", 0, 0.334, 0], ["Co", "4j", 0, 0.3347, 0.5], ["Pt", "2d", 0, 0, 0.5], ["Al", "4l", 0, 0.5, 0.236], ["Al", "8n", 0, 0.1716, 0.2436]], "relaxed_in": "r²SCAN", "starting_structure": "a calculated one from the Alexandria database"}, "values": {"plasma_frequency_eV": 4.37, "rms_fermi_velocity_1e5_m_per_s": 6.43, "resistivity_times_mean_free_path_1e-16_ohm_m2": 17.2, "lowest_plasma_frequency_eV": 2.86, "highest_plasma_frequency_eV": 5.07, "resistivity_times_mean_free_path_along_best_axis_1e-16_ohm_m2": 12.5, "resistivity_times_mean_free_path_along_worst_axis_1e-16_ohm_m2": 41.5, "spin_polarisation_of_current_percent": -6}, "ground_state": {"method": "r²SCAN", "program": "dft", "energy_above_hull_meV_per_atom": 6, "magnetic_order": "ferrimagnetic"}, "notes_on_the_results": {"notes": ["The plasma frequency is 5.07 eV along a, 4.83 along b and 2.86 along c, with a root mean square of 4.37.", "The resistivity times λ is 12.5 × 10⁻¹⁶ Ω m² along a, 14.3 along b and 41.5 along c, with a harmonic mean of 17.2.", "The mean plasma frequency is 3.00 eV for the majority spin and 3.17 eV for the minority spin, which add in squares. In these sums the two spins have 0.11 and 0.10 states per eV and atom, with root-mean-square velocities of 6.14 and 6.73 × 10⁵ m/s. With one relaxation time, the current's spin polarisation is 6%, in favour of the minority spin."]}, "run_times": {"this_property": ["r²SCAN single point with band energies, 3 runs (12 atoms, 576 k-points, spin-polarised): from 18 s (bands at 102 k-points) to 37 s (bands at 320 k-points) on 16 vCPUs (AMD EPYC), summing to 79 s.", "BoltzTraP2, band interpolation and Boltzmann transport, 2 runs (12 atoms, 12 bands): 13 s (102 irreducible k-points) and 16 s (240 irreducible k-points) on 4 vCPUs (Intel Xeon).", "Together these used 23 vCPU-minutes."]}}